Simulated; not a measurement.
{"formula": "Ru2TiSn", "space_group": "Fm-3m", "property": "relaxed structure and ground state", "method": {"name": "r²SCAN", "program": "dft", "spin_orbit_shift_from": {"band gap": "r²SCAN+SOC", "formation energy": "r²SCAN+SOC"}, "in_general": "The crystal is relaxed with density functional theory in a plane-wave PAW code, using r²SCAN, a meta-GGA functional, with spin. DFT starts from a learned potential's guess (PET-MAD or PET-OMat) where that lies near the starting structure, and from the starting structure too where the guess goes far. A few collinear magnetic orders are tried wherever a moment survives, and the relaxation keeps the starting symmetry unless such an order lowers it. All this is at 0 K, for perfectly ordered crystals, without zero-point energy, spin–orbit coupling, a Hubbard U or long-range dispersion forces."}, "structure": {"cell": {"a": 6.252}, "sites": [["Ru", "8c", 0.25, 0.25, 0.25], ["Ti", "4a", 0, 0, 0], ["Sn", "4b", 0.5, 0.5, 0.5]], "relaxed_in": "r²SCAN", "starting_structure": "a calculated one from the Materials Cloud three-dimensional crystals database, as copied in the data set Massive Atomic Diversity", "before_relaxation": {"space_group": "Fm-3m", "cell": {"a": 6.216}, "sites": [["Ru", "8c", 0.25, 0.25, 0.25], ["Ti", "4a", 0, 0, 0], ["Sn", "4b", 0.5, 0.5, 0.5]]}}, "values": {"volume_Å3_per_atom": 15.27, "density_g_per_cm3": 10.02, "formation_energy_eV_per_atom": -0.648, "cohesive_energy_eV_per_atom": 5.78, "band_gap_eV": 0.14, "least_direct_gap_eV": 0.23, "formation_energy_with_spin_orbit_eV_per_atom": -0.644, "band_gap_with_spin_orbit_eV": 0.14, "magnetic_order": "none"}, "notes_on_the_results": {"notes": ["Relaxed Ru₂TiSn: space group Fm-3m, 4 atoms in the primitive cell, 15.27 Å³ per atom, 10.02 g/cm³", "Neighbours: Ru has 4 Sn at 2.71 Å, 4 Ti at 2.71 Å and 6 Ru at 3.13 Å. Ti has 8 Ru at 2.71 Å and 6 Sn at 3.13 Å. Sn has 8 Ru at 2.71 Å and 6 Ti at 3.13 Å.", "Formation energy: −0.648 eV per atom, from hcp Ru (space group P6_3/mmc), ω-Ti (space group P6/mmm, lower in r²SCAN than its usual form) and grey Sn (space group Fd-3m).", "Magnetism: no moments survive from a start with parallel spins.", "Band gap (r²SCAN): 0.14 eV, indirect, from Γ to X. The least direct gap is 0.23 eV, at Γ.", "Band gap in r²SCAN, with spin–orbit coupling: 0.14 eV, against 0.14 eV without it. With it the least direct gap is 0.23 eV. That change is small, as is the mean one in the direct gaps, so these bands are taken not to be inverted by it.", "In r²SCAN the coupling raises the formation energy by 0.004 eV per atom, to −0.644."]}, "run_times": {"this_calculation": ["r²SCAN single point, 6 runs (4 atoms): from 2 s (6×6×6 k-mesh) to 4 s (6×6×6 k-mesh, spin-polarised, light settings) on 4 vCPUs, summing to 19 s.", "r²SCAN relaxation (4 atoms, 7×7×7 k-mesh, 4 steps): 4 s on 4 vCPUs (AMD EPYC 9R45).", "r²SCAN single point with band energies, 4 runs (4 atoms, 7×7×7 k-mesh): from 3 s (bands at 6 k-points) to 6 s (bands at 2 k-points) on 4 vCPUs, summing to 17 s.", "r²SCAN+SOC single point with band energies (4 atoms, 6×6×6 k-mesh, bands at 7 k-points): 10 s on 4 vCPUs (Intel Xeon).", "r²SCAN+SOC single point with band energies (4 atoms, 6×6×6 k-mesh, with a search for the band edges over many further k-points): 7 s on 16 vCPUs (Intel Xeon).", "Together these used 5.2 vCPU-minutes."]}}